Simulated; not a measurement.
{"formula": "CuIr2S4", "space_group": "Fd-3m", "property": "electron–phonon coupling and superconductivity", "method": {"name": "Harmonic phonons and their coupling to the electrons by linear response in r²SCAN, without spin–orbit coupling, and then the isotropic Eliashberg equations, with an assumed μ* of 0.13, the conventional value (arXiv:cond-mat/9604124), which we take at the phonons' root mean square energy", "program": "dft", "known_error": "In our tests on 39 superconductors it gave 0.3 to 5.5 times the measured transition temperature, and typically 1.3 times, on 20 its λ was typically 1.5 times the value inferred from experiment, and a few metals that hardly superconduct, or don't, got transitions of up to 12 K."}, "notes": ["The mesh of phonons stands for a supercell 14 Å wide. The electrons' smearing of 0.4 eV, with which the phonons were calculated, can hide a weak charge-density wave. For the sums over the Fermi surface, the phonons and their coupling were interpolated onto a much denser mesh.", "Spin–orbit coupling is left out, which may matter with Ir.", "Our own script gets the gap at 0 K, which is Δ and not 2Δ, from the isotropic transition by Mitrović's fit, the coherence length from that gap, and the penetration depth from λ and the plasma energy, as means over directions for a crystal without defects."], "caution": "Some of these results are doubtful; see the notes after them.", "structure": {"origin_choice": 2, "cell": {"a": 9.856}, "sites": [["Cu", "8a", 0.125, 0.125, 0.125], ["Ir", "16d", 0.5, 0.5, 0.5], ["S", "32e", 0.2599, 0.2599, 0.2599]], "relaxed_in": "r²SCAN", "starting_structure": "a measured one from the Crystallography Open Database"}, "values": {"electron_phonon_coupling_lambda": 0.59, "lambda_by_the_element_that_moves": {"Cu": 0.1, "Ir": 0.3, "S": 0.19}, "three_lowest_branches_share_of_lambda_percent": 29, "most_strongly_coupled_share_of_the_zone_that_gives_half_of_lambda_percent": 47, "superconducting_temperature_K": 2.3, "superconducting_temperature_at_other_mu_star_K": {"0.10": 3.4, "0.16": 1.4}, "superconducting_temperature_anisotropic_K": 2.4, "superconducting_temperature_by_mcmillans_formula_K": 2.7, "superconducting_temperature_by_allen_and_dynes_formula_K": 2.8, "superconducting_gap_meV": 0.35, "gap_spread_percent": 27, "london_penetration_depth_nm": 110, "coherence_length_nm": 97, "sommerfeld_coefficient_with_phonon_enhancement_mJ_per_K2_per_mol_of_formula_units": 13, "states_of_both_spins_at_fermi_level_per_eV_per_atom": 0.5, "plasma_energy_eV": 2.3, "root_mean_square_fermi_speed_1e6_m_per_s": 0.26, "coupling_weighted_logarithmic_mean_phonon_energy_meV": 15, "coupling_weighted_root_mean_square_phonon_energy_meV": 22, "lambda_times_mean_square_phonon_energy_meV2": 300, "phonon_energy_below_which_half_of_lambda_lies_meV": 13, "highest_phonon_energy_meV": 50}, "ground_state": {"method": "r²SCAN", "program": "dft", "energy_above_hull_meV_per_atom": 0, "magnetic_order": "none"}, "notes_on_the_results": {"notes": ["The density of states is averaged over much less than 0.1 eV, and a mean over that range differs from it.", "The anisotropic transition temperature is from equations that let the gap vary over the Fermi surface, and follow the density of states away from the Fermi level. At a quarter of that temperature, the middle 90% of the states at the Fermi level have gaps of 0.32 to 0.42 meV, a spread of 27% of their mean.", "With an eighth of the points on the mesh for the Fermi surface, λ comes out 16% higher, and the transition 1.6 K higher. That is usually mostly the coarser mesh's own error, and no error bar. The full mesh's density of states is within 3% of the converged one. The phonons' own mesh wasn't refined."]}, "run_times": {"this_property": ["r²SCAN single point, 2 runs (14 atoms): 8 s (4×4×4 k-mesh) and 12 s (7×7×7 k-mesh) on 4 vCPUs (AMD EPYC).", "r²SCAN relaxation (14 atoms, 6×6×6 k-mesh, 3 steps): 8 s on 16 vCPUs (AMD EPYC).", "r²SCAN DFPT electron–phonon coupling with its ground state, Boltzmann resistivity and Eliashberg equations (14 atoms, 4×4×4 k-mesh, 2×2×2 q-mesh, 12×12×12 fine k- and q-mesh): 41 min on 16 vCPUs (AMD EPYC).", "Together these used 11 vCPU-hours."]}}